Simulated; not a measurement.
{"formula": "ZrFeAl4", "space_group": "Pmma", "property": "electric field gradients and quadrupole couplings", "method": {"name": "r²SCAN", "program": "dft", "known_error": "In our tests on 74 crystals, none a known magnet or with a U, 83 quadrupole couplings lay typically 10% from the measured ones, but small ones can be far off, and in four salts with nearly degenerate d orbitals Fe's Mössbauer splittings were mostly 1.6 to 3 times too large."}, "notes": ["The gradients are for atoms at rest. Vzz is the tensor's principal value of largest size. A coupling is the size of eQVzz/h, for the isotope's tabulated quadrupole moment Q (Stone, IAEA, INDC(NDS)-0833, 2021). A site's number counts its element's sites in the structure's order.", "The gradients are those of the magnetic state, whose order, uneven filling of the orbitals or slight distortion can give a site a gradient or an asymmetry that the structure's symmetry forbids. Where it makes a site's atoms differ, the largest is given. An NQR line leaves out the hyperfine field of that order, which would split it.", "The remaining notes are on the crystal's structure and ground state.", "r²SCAN puts the magnetic metals Cr, Fe and Co too low in energy beside many of their compounds, so one that has been made can seem unstable, most of all where that element is among its competing phases.", "r²SCAN can give a metal moments that are too large, or that the real one lacks, and can choose the wrong order."], "caution": "Some of these results are doubtful; see the notes after them.", "values": {"sites": {"Zr": {"Vzz_1e21_V_per_m2": 5.84, "asymmetry": 0.84, "isotope": "91Zr", "quadrupole_coupling_size_MHz": 24.8, "highest_NQR_line_MHz": 6.74}, "Fe": {"Vzz_1e21_V_per_m2": -3.17, "asymmetry": 0.1}, "Al1": {"Vzz_1e21_V_per_m2": -4.59, "asymmetry": 0.11, "Vzz_axis": "towards a neighbouring Fe", "isotope": "27Al", "quadrupole_coupling_size_MHz": 16.3, "highest_NQR_line_MHz": 4.86}, "Al2": {"Vzz_1e21_V_per_m2": 2.04, "asymmetry": 0.63, "Vzz_axis": "along a", "isotope": "27Al", "quadrupole_coupling_size_MHz": 7.24, "highest_NQR_line_MHz": 2.03}, "Al3": {"Vzz_1e21_V_per_m2": 1.77, "asymmetry": 0.59, "Vzz_axis": "at 83° to its shortest bond (to Fe)", "isotope": "27Al", "quadrupole_coupling_size_MHz": 6.29, "highest_NQR_line_MHz": 1.78}}}, "structure": {"cell": {"a": 7.437, "b": 3.938, "c": 6.49}, "sites": [["Zr", "2e", 0.25, 0, 0.3841], ["Fe", "2e", 0.25, 0, 0.7913], ["Al", "2a", 0, 0, 0], ["Al", "2f", 0.25, 0.5, 0.0436], ["Al", "4j", 0.0656, 0.5, 0.6864]], "relaxed_in": "r²SCAN", "starting_structure": "a calculated one from the Alexandria database"}, "ground_state": {"method": "r²SCAN", "program": "dft", "energy_above_hull_meV_per_atom": 131, "magnetic_order": "antiferromagnetic"}, "notes_on_the_results": {"notes": ["By Löwdin's projections, Al1's p orbital along the axis of Vzz holds 0.84 electrons, and the two across it 0.70 each on average; Al2's p orbital along the axis of Vzz holds 0.67 electrons, and the two across it 0.80 each on average; Al3's p orbital along the axis of Vzz holds 0.73 electrons, and the two across it 0.81 each on average. These counts move charge from anions to cations, so they compare only between sites with like neighbours, and to about 0.03 electron. In our tests an imbalance of under 0.2 electron followed the gradient poorly.", "At Zr and Fe, a coarser mesh of k-points may change the gradient by up to a quarter, or by 0.04 × 10²¹ V/m² where it is small.", "Where the asymmetry is near 1, Vzz's sign and axis say little."]}, "run_times": {"this_property": ["r²SCAN single point with electric field gradients, 2 runs (24 atoms, spin-polarised): 29 s (240 k-points) and 35 s (504 k-points) on 16 vCPUs (AMD EPYC).", "r²SCAN single point (24 atoms, 240 k-points, spin-polarised): 35 s on 16 vCPUs (AMD EPYC).", "Together these used 26 vCPU-minutes."]}}